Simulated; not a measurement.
{"material": "amorphous Hf₅₂La₄₀Al₈ oxide", "family": "amorphous high-κ oxides", "design": {"base": "Hf", "second": "La", "second_percent": 40, "third": "Al", "third_percent": 8, "fourth": null, "fourth_percent": 0, "nitrogen": 0}, "nominal_atomic_percent": {"Al": 2.9, "Hf": 18.84, "La": 14.49, "O": 63.77}, "method": "One cell of this glass, which learned potentials quenched from the melt and DFT then relaxed. One cell's values scatter about the glass's. Springs kept the hot anions from pairing. So fast a quench leaves more disorder than a real glass has, and the composition may really crystallise or unmix. VASP then calculated the cells in r²SCAN+rVV10 at one k-point, without spin. A cell counts as relaxed if no force is over 0.15 eV/Å. A learned potential proposes how the ions follow a strain or a field, and directions in which it slides are pinned. That can leave one cell's modulus a fifth too high. The moduli are Voigt's averages, an upper bound. Neighbours are counted within 1.32 times the cation's usual distance to its three nearest anions, and their means are over the cations. The mean bond length averages each kind of bond's median. The formation energy is from the elements' crystals and molecules, whose runs had their own cutoff and k-meshes, with no correction. The electrons' responses are plain r²SCAN's. The spectrum is of independent electrons on a finer mesh, with the empty bands raised by HSE06's shift. Tauc's line is fitted where α is 30,000 to 200,000 per cm, and no gap is given where it ends well below the cells' lowest transitions. The index is at 633 nm, from ε∞ in a finite field, with that spectrum's dispersion.", "check_against_measurements": {"summary": "Against measurements on dense films and bulk glasses of oxides and oxynitrides, this method's mean error, and its root-mean-square error in a change, were: density 1% low and 5% (45 cases); Young's modulus 18% low and 21% (29 cases); index 1% high and 3% (34 cases); dielectric constant κ 3% low and 37% (76 cases); Tauc gap 13% low and 23% (31 cases, and 1 with no value). Over amorphous materials of all sorts, they were 1% high and 2% for 50 bond lengths, and 1% high and 13% for 53 coordination numbers. No formation energy or thermal conductivity was compared.", "properties": {"density": {"bar": "met", "least_change_taken_as_resolved": "12%"}, "Young's modulus": {"bar": "missed, with an error in a change of 21% (23% among films), against a bar of 11% and 64% for predicting no change", "least_change_taken_as_resolved": "26%"}, "refractive index": {"bar": "missed, with an error in a change of 4.1% among films, against a bar of 3.5% and 19% for predicting no change", "least_change_taken_as_resolved": "7%"}, "dielectric constant κ": {"bar": "missed, with an error in a change of 37% (45% among films), against a bar of 15% and 90% for predicting no change", "least_change_taken_as_resolved": "57%"}, "Tauc gap": {"bar": "missed, with an error in a change of 23%, against a bar of 9% and 39% for predicting no change", "least_change_taken_as_resolved": "26%"}, "mean bond length": {"bar": "missed, with an error in a change of 2.7% among films, against a bar of 2% and 22% for predicting no change", "least_change_taken_as_resolved": "4%"}, "mean coordination number": {"bar": "missed, with an error in a change of 13% (15% among films), against a bar of 10% and 69% for predicting no change", "least_change_taken_as_resolved": "17%"}}}, "known_limit": "In the comparison with measurements, five of nine films with much La or Zr had a calculated κ of 1.6 to 1.8 times the measured one, though two of LaLuO₃ had a third too little. So a rise in κ that comes from adding either may not be real.", "atoms_in_the_cell": {"Al": 3, "Hf": 19, "La": 15, "O": 65}, "density_g_per_cm3": 7.207, "youngs_modulus_gpa": 103.157, "mean_coordination": 6.162, "mean_bond_length_angstrom": 2.231, "formation_energy_ev_per_atom": -3.717, "bulk_modulus_gpa": 100.057, "shear_modulus_gpa": 38.834, "failures": [], "structure_from_the_learned_potential": {"cubic_cell_side_angstrom": 11.514, "positions_angstrom": {"Al": [[7.15, 2.692, 9.184], [11.049, 1.422, 5.235], [8.818, 5.139, 5.74]], "Hf": [[2.165, 3.546, 5.885], [6.573, 5.359, 0.732], [4.015, 3.851, 3.344], [10.637, 0.096, 10.595], [1.694, 6.29, 3.666], [4.045, 4.602, 9.506], [7.224, 11.013, 9.381], [4.203, 10.756, 6.979], [11.158, 6.803, 6.348], [0.552, 9.193, 0.886], [9.533, 3.834, 11.104], [0.285, 3.451, 2.565], [5.223, 9.74, 0.736], [5.334, 8.426, 9.091], [7.587, 0.877, 6.107], [7.367, 10.172, 3.23], [5.013, 0.777, 4.272], [1.543, 3.073, 10.754], [10.499, 11.031, 3.132]], "La": [[0.223, 10.231, 7.369], [2.68, 10.972, 10.32], [7.672, 5.867, 8.736], [5.546, 3.458, 6.485], [10.188, 2.565, 8.053], [8.441, 8.274, 11.368], [8.212, 2.794, 2.93], [3.198, 6.764, 6.784], [9.75, 7.004, 3.063], [0.176, 6.349, 9.693], [8.135, 8.824, 6.24], [3.119, 6.876, 0.477], [2.841, 9.547, 3.275], [5.482, 6.826, 3.635], [5.151, 2.138, 0.306]], "O": [[11.342, 3.909, 9.99], [10.309, 8.197, 1.17], [8.965, 10.461, 10.216], [10.106, 5.072, 7.04], [4.401, 4.988, 5.002], [9.459, 5.892, 10.58], [9.055, 4.373, 4.207], [4.104, 8.739, 10.673], [6.783, 1.308, 10.144], [6.647, 6.672, 10.7], [10.714, 11.032, 1.058], [3.633, 11.008, 5.023], [3.291, 4.127, 7.521], [11.205, 11.203, 5.202], [7.243, 5.119, 6.497], [2.531, 9.938, 0.937], [9.291, 9.513, 3.715], [2.204, 5.092, 10.216], [4.638, 0.017, 0.025], [4.556, 6.467, 8.8], [1.639, 7.66, 2.204], [5.292, 10.571, 8.702], [0.464, 10.026, 10.401], [3.281, 5.541, 2.498], [3.22, 7.518, 4.55], [4.743, 4.782, 11.438], [0.996, 1.197, 10.58], [7.668, 6.591, 1.836], [5.343, 0.918, 6.558], [1.119, 7.576, 11.17], [4.62, 8.156, 1.893], [3.745, 2.468, 5.055], [0.602, 2.385, 6.267], [7.562, 3.664, 0.435], [5.872, 3.852, 8.966], [4.582, 2.021, 2.607], [0.237, 7.491, 4.617], [5.319, 10.849, 2.732], [6.664, 10.962, 4.993], [9.701, 1.889, 10.554], [1.627, 3.21, 1.162], [3.449, 2.65, 10.209], [11.094, 1.743, 3.498], [0.623, 9.963, 2.868], [8.507, 3.763, 9.317], [7.535, 2.203, 7.578], [7.183, 8.106, 8.261], [6.638, 2.143, 4.657], [6.909, 8.42, 4.253], [10.113, 3.478, 1.473], [0.045, 5.395, 2.826], [7.959, 10.943, 7.488], [7.148, 9.494, 1.392], [9.2, 6.839, 5.395], [1.915, 3.791, 3.847], [8.516, 0.401, 3.011], [5.816, 4.568, 2.536], [9.425, 1.706, 5.825], [6.51, 9.49, 10.535], [1.397, 5.429, 5.763], [10.266, 8.403, 7.25], [2.475, 10.911, 7.865], [10.797, 0.389, 8.464], [1.12, 7.326, 7.702], [4.454, 8.73, 7.194]]}}, "structure_relaxed_by_dft": {"cubic_cell_side_angstrom": 11.497, "positions_angstrom": {"Al": [[7.158, 2.678, 9.196], [11.037, 1.41, 5.245], [8.814, 5.112, 5.727]], "Hf": [[2.16, 3.536, 5.87], [6.55, 5.365, 0.728], [4.006, 3.846, 3.339], [10.617, 0.109, 10.584], [1.68, 6.289, 3.648], [4.027, 4.585, 9.484], [7.225, 10.995, 9.364], [4.213, 10.722, 6.962], [11.146, 6.769, 6.326], [0.553, 9.202, 0.883], [9.521, 3.848, 11.089], [0.272, 3.438, 2.572], [5.206, 9.726, 0.73], [5.34, 8.408, 9.08], [7.593, 0.883, 6.097], [7.347, 10.15, 3.223], [5.006, 0.778, 4.268], [1.54, 3.079, 10.751], [10.485, 11.021, 3.144]], "La": [[0.225, 10.18, 7.404], [2.683, 10.993, 10.296], [7.624, 5.846, 8.708], [5.529, 3.427, 6.495], [10.192, 2.575, 8.05], [8.425, 8.263, 11.342], [8.183, 2.797, 2.923], [3.208, 6.745, 6.766], [9.73, 6.991, 3.052], [0.166, 6.358, 9.668], [8.133, 8.815, 6.232], [3.103, 6.872, 0.462], [2.85, 9.535, 3.261], [5.46, 6.812, 3.63], [5.161, 2.151, 0.294]], "O": [[11.321, 3.917, 9.984], [10.295, 8.203, 1.165], [8.952, 10.442, 10.217], [10.097, 5.042, 7.03], [4.374, 4.973, 5.006], [9.44, 5.9, 10.561], [9.078, 4.37, 4.184], [4.101, 8.715, 10.654], [6.798, 1.294, 10.157], [6.612, 6.686, 10.678], [10.706, 11.039, 1.066], [3.628, 10.984, 5.008], [3.28, 4.12, 7.51], [11.166, 11.173, 5.227], [7.23, 5.081, 6.47], [2.543, 9.924, 0.919], [9.268, 9.499, 3.722], [2.191, 5.092, 10.193], [4.642, 0.028, 0.028], [4.593, 6.434, 8.77], [1.618, 7.663, 2.193], [5.289, 10.558, 8.687], [0.47, 10.027, 10.374], [3.273, 5.54, 2.496], [3.197, 7.514, 4.542], [4.715, 4.796, 11.422], [0.979, 1.212, 10.555], [7.67, 6.583, 1.821], [5.336, 0.914, 6.537], [1.101, 7.584, 11.143], [4.612, 8.125, 1.886], [3.735, 2.453, 5.029], [0.609, 2.38, 6.272], [7.534, 3.669, 0.419], [5.858, 3.817, 8.975], [4.623, 2.028, 2.594], [0.218, 7.477, 4.596], [5.292, 10.818, 2.724], [6.655, 10.954, 4.983], [9.677, 1.897, 10.529], [1.625, 3.192, 1.18], [3.437, 2.638, 10.189], [11.082, 1.723, 3.505], [0.631, 9.968, 2.866], [8.498, 3.769, 9.304], [7.523, 2.171, 7.593], [7.199, 8.102, 8.269], [6.631, 2.157, 4.669], [6.89, 8.405, 4.265], [10.091, 3.465, 1.472], [0.049, 5.391, 2.783], [7.946, 10.917, 7.466], [7.128, 9.465, 1.389], [9.192, 6.812, 5.391], [1.907, 3.797, 3.842], [8.485, 0.403, 2.998], [5.807, 4.581, 2.533], [9.417, 1.727, 5.819], [6.494, 9.486, 10.518], [1.377, 5.418, 5.75], [10.249, 8.354, 7.269], [2.486, 10.867, 7.859], [10.768, 0.387, 8.459], [1.133, 7.334, 7.665], [4.487, 8.702, 7.159]]}}, "run_times": ["melt and quench on the learned potential PET-MAD-S 1.6 (with VASP's single points, to correct its pressure), 6 runs (97 to 102 atoms): 9,410 to 12,057 s each on 4 vCPUs (AMD EPYC).", "r²SCAN+rVV10 relaxation in VASP, 6 runs (97 to 102 atoms): 642 to 1,623 s each on 16 vCPUs (AMD EPYC, Intel Xeon).", "r²SCAN response to a field in VASP, 4 runs (97 to 102 atoms): 1,830 to 4,973 s each on 16 vCPUs (AMD EPYC).", "r²SCAN+rVV10 force constants in VASP, 4 runs (97 to 102 atoms): 1,244 to 1,667 s each on 16 vCPUs (AMD EPYC).", "r²SCAN+rVV10 elastic constants in VASP, 6 runs (97 to 102 atoms): 1,741 to 2,654 s each on 16 vCPUs (AMD EPYC, Intel Xeon).", "HSE06 levels in VASP, 4 runs (97 to 102 atoms): 216 to 763 s each on 16 vCPUs (AMD EPYC).", "r²SCAN optical spectrum in VASP, 4 runs (97 to 102 atoms): 923 to 2,416 s each on 16 vCPUs (AMD EPYC, Intel Xeon)."]}